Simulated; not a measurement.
{"formula": "La3Ir2", "space_group": "P-3m1", "property": "Bader charges", "method": {"name": "r²SCAN, with Bader's analysis of the density", "program": "our DFT code", "known_error": "In our tests on over 100 crystals, our DFT code's and VASP's mean charges of an element differed by 0.01 e in the median, and by about 0.3 e at most, in perchlorates, where our DFT code's match a calculation with all the electrons."}, "notes": ["Sites are numbered by element in the order of the structure's list, and are given only where an element's atoms differ by 0.05 e or more.", "A Bader charge is not an oxidation state: in a salt it's usually smaller, and in an alloy it also counts how the atoms share the space.", "Our own script averages the atoms' charges, and gives any maximum of the density on a bond between two like atoms of a non-metal or metalloid to those atoms.", "Electrons between the atoms, as in an electride, count as an atom's unless the density has a maximum there.", "The values leave out spin–orbit coupling."], "caution": "The crystal's structure or ground state is in some doubt; see the notes after the results.", "values": {"mean_charges_e": {"La": 1.3, "Ir": -1.95}, "charges_of_unlike_sites_e": {"La1": 1.4, "La2": 1.25}, "mean_basin_volumes_Å3": {"La": 23.8, "Ir": 33.9}}, "structure": {"cell": {"a": 4.674, "c": 7.355}, "sites": [["La", "1a", 0, 0, 0], ["La", "2d", "1/3", "2/3", 0.3413], ["Ir", "2d", "1/3", "2/3", 0.7849]], "relaxed_in": "r²SCAN", "starting_structure": "a calculated one from the Alexandria database"}, "ground_state": {"method": "r²SCAN", "program": "our DFT code", "energy_above_hull_meV_per_atom": 33, "magnetic_order": "none"}, "notes_on_the_results": {"notes": ["The remaining notes are on the crystal's structure and ground state.", "The crystal's relaxation moved far from the starting structure.", "Another structure of this formula, one from the Materials Project in space group R-3, lies 23 meV per atom below the crystal."]}, "run_times": {"this_property": ["Our DFT code, r²SCAN single point with Bader charges (5 atoms, 800 k-points): 17 s on 4 vCPUs (Intel Xeon)."]}}